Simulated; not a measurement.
{"material": "amorphous Al₅₉Hf₄₁ oxynitride with 26% N", "family": "amorphous high-κ oxides", "design": {"base": "Al", "second": "Hf", "second_percent": 41, "third": null, "third_percent": 0, "fourth": null, "fourth_percent": 0, "nitrogen": 26}, "nominal_atomic_percent": {"Al": 23.52, "Hf": 16.34, "N": 15.64, "O": 44.5}, "method": "One cell of this glass, which learned potentials quenched from the melt and DFT then relaxed. One cell's values scatter about the glass's. Springs kept the hot anions from pairing. So fast a quench leaves more disorder than a real glass has, and the composition may really crystallise or unmix. VASP then calculated the cells in r²SCAN+rVV10 at one k-point, without spin. A cell counts as relaxed if no force is over 0.15 eV/Å. A learned potential proposes how the ions follow a strain or a field, and directions in which it slides are pinned. That can leave one cell's modulus a fifth too high. The moduli are Voigt's averages, an upper bound. Neighbours are counted within 1.32 times the cation's usual distance to its three nearest anions, and their means are over the cations. The mean bond length averages each kind of bond's median. The formation energy is from the elements' crystals and molecules, whose runs had their own cutoff and k-meshes, with no correction. The electrons' responses are plain r²SCAN's. The spectrum is of independent electrons on a finer mesh, with the empty bands raised by HSE06's shift. Tauc's line is fitted where α is 30,000 to 200,000 per cm, and no gap is given where it ends well below the cells' lowest transitions. The index is at 633 nm, from ε∞ in a finite field, with that spectrum's dispersion.", "check_against_measurements": {"summary": "Against measurements on dense films and bulk glasses of oxides and oxynitrides, this method's mean error, and its root-mean-square error in a change, were: density 1% low and 5% (45 cases); Young's modulus 18% low and 21% (29 cases); index 1% high and 3% (34 cases); dielectric constant κ 3% low and 37% (76 cases); Tauc gap 13% low and 23% (31 cases, and 1 with no value). Over amorphous materials of all sorts, they were 1% high and 2% for 50 bond lengths, and 1% high and 13% for 53 coordination numbers. No formation energy or thermal conductivity was compared.", "properties": {"density": {"bar": "met", "least_change_taken_as_resolved": "12%"}, "Young's modulus": {"bar": "missed, with an error in a change of 21% (23% among films), against a bar of 11% and 64% for predicting no change", "least_change_taken_as_resolved": "26%"}, "refractive index": {"bar": "missed, with an error in a change of 4.1% among films, against a bar of 3.5% and 19% for predicting no change", "least_change_taken_as_resolved": "7%"}, "dielectric constant κ": {"bar": "missed, with an error in a change of 37% (45% among films), against a bar of 15% and 90% for predicting no change", "least_change_taken_as_resolved": "57%"}, "Tauc gap": {"bar": "missed, with an error in a change of 23%, against a bar of 9% and 39% for predicting no change", "least_change_taken_as_resolved": "26%"}, "mean bond length": {"bar": "missed, with an error in a change of 2.7% among films, against a bar of 2% and 22% for predicting no change", "least_change_taken_as_resolved": "4%"}, "mean coordination number": {"bar": "missed, with an error in a change of 13% (15% among films), against a bar of 10% and 69% for predicting no change", "least_change_taken_as_resolved": "17%"}}}, "atoms_in_the_cell": {"Al": 24, "Hf": 17, "N": 16, "O": 46}, "density_g_per_cm3": 6.401, "youngs_modulus_gpa": 148.472, "mean_coordination": 5.024, "mean_bond_length_angstrom": 1.988, "formation_energy_ev_per_atom": -2.872, "bulk_modulus_gpa": 110.068, "shear_modulus_gpa": 58.216, "failures": [], "structure_from_the_learned_potential": {"cubic_cell_side_angstrom": 10.681, "positions_angstrom": {"Al": [[9.565, 6.526, 1.153], [3.228, 3.9, 0.888], [2.477, 8.919, 2.437], [4.672, 7.126, 0.624], [6.112, 1.684, 6.528], [9.039, 3.455, 9.531], [0.161, 5.738, 8.842], [9.777, 9.267, 2.374], [5.586, 6.346, 3.479], [3.721, 1.499, 4.551], [6.899, 9.314, 7.514], [5.449, 2.67, 2.138], [10.404, 0.112, 9.027], [7.657, 6.331, 8.796], [1.372, 2.781, 9.589], [0.408, 1.823, 4.337], [9.514, 8.144, 7.69], [10.071, 9.305, 5.334], [3.031, 5.816, 8.843], [3.502, 4.342, 3.867], [5.009, 7.454, 8.015], [2.229, 3.955, 6.811], [2.049, 0.972, 6.892], [2.081, 6.444, 2.391]], "Hf": [[1.586, 0.738, 1.184], [4.25, 9.973, 10.274], [9.593, 4.444, 6.515], [3.845, 8.737, 5.42], [1.815, 8.761, 7.857], [5.351, 9.992, 2.636], [5.701, 4.582, 6.437], [6.807, 4.707, 0.641], [9.226, 1.228, 6.576], [4.265, 2.945, 9.06], [7.303, 8.645, 0.003], [6.989, 1.357, 9.346], [1.036, 6.393, 5.361], [7.402, 8.307, 4.743], [0.945, 8.062, 10.544], [8.247, 1.071, 3.415], [8.332, 4.588, 3.643]], "N": [[2.361, 2.459, 7.994], [8.484, 9.124, 6.392], [2.322, 7.706, 3.936], [5.454, 8.756, 0.934], [0.374, 8.085, 6.387], [5.045, 3.487, 0.466], [2.735, 4.834, 2.309], [10.516, 8.995, 9.051], [4.896, 5.212, 4.694], [0.811, 5.126, 7.128], [9.966, 0.379, 4.76], [3.404, 10.41, 1.748], [2.365, 9.538, 9.797], [2.914, 10.044, 6.656], [1.616, 6.874, 9.067], [5.981, 2.936, 7.947]], "O": [[7.93, 2.623, 10.608], [2.257, 4.529, 5.124], [8.853, 8.186, 1.273], [2.93, 7.572, 1.235], [2.495, 2.34, 0.308], [2.067, 1.627, 5.198], [8.985, 2.995, 7.815], [10.434, 2.757, 5.772], [4.029, 2.666, 3.228], [5.5, 8.946, 8.841], [5.417, 5.999, 1.753], [7.536, 1.573, 5.458], [0.832, 9.416, 1.768], [9.258, 2.821, 3.464], [6.237, 6.175, 7.64], [9.221, 0.171, 1.999], [4.813, 1.085, 9.633], [7.337, 6.496, 3.857], [3.453, 7.443, 7.096], [1.1, 1.683, 2.736], [7.66, 4.438, 5.646], [3.775, 4.709, 7.572], [0.403, 1.29, 10.138], [6.739, 3.795, 2.611], [4.303, 10.512, 4.355], [7.925, 4.784, 9.543], [4.355, 6.692, 9.586], [0.406, 0.454, 7.398], [7.192, 9.894, 3.66], [10.043, 5.481, 4.697], [7.872, 8.197, 8.69], [9.955, 6.575, 10.166], [8.602, 5.226, 1.697], [5.828, 8.459, 6.303], [9.208, 6.249, 7.757], [0.041, 4.01, 9.628], [9.472, 8.433, 3.903], [6.806, 6.647, 10.432], [2.761, 4.416, 9.898], [7.059, 10.556, 10.575], [0.486, 6.8, 1.743], [5.272, 8.121, 3.779], [6.479, 0.319, 7.522], [4.74, 2.336, 5.708], [8.775, 0.608, 8.575], [6.249, 1.144, 2.425]]}}, "structure_relaxed_by_dft": {"cubic_cell_side_angstrom": 10.639, "positions_angstrom": {"Al": [[9.494, 6.529, 1.15], [3.221, 3.881, 0.878], [2.484, 8.915, 2.432], [4.633, 7.08, 0.64], [6.072, 1.711, 6.465], [9.021, 3.405, 9.531], [0.161, 5.719, 8.81], [9.738, 9.255, 2.37], [5.591, 6.322, 3.467], [3.653, 1.477, 4.511], [6.905, 9.3, 7.486], [5.426, 2.655, 2.132], [10.36, 0.102, 9.006], [7.66, 6.311, 8.783], [1.38, 2.784, 9.552], [0.333, 1.86, 4.305], [9.493, 8.122, 7.654], [10.064, 9.258, 5.295], [3.032, 5.802, 8.785], [3.486, 4.322, 3.842], [5.024, 7.445, 8.004], [2.211, 3.911, 6.766], [2.004, 0.957, 6.851], [2.057, 6.441, 2.388]], "Hf": [[1.536, 0.75, 1.177], [4.229, 9.971, 10.269], [9.526, 4.367, 6.539], [3.842, 8.676, 5.397], [1.816, 8.731, 7.845], [5.351, 9.943, 2.622], [5.677, 4.584, 6.426], [6.813, 4.676, 0.636], [9.102, 1.112, 6.553], [4.238, 2.944, 9.0], [7.258, 8.651, 10.608], [6.954, 1.38, 9.311], [1.021, 6.337, 5.346], [7.398, 8.288, 4.718], [0.929, 8.019, 10.523], [8.204, 1.109, 3.337], [8.318, 4.561, 3.65]], "N": [[2.336, 2.433, 7.958], [8.483, 9.156, 6.364], [2.328, 7.683, 3.924], [5.423, 8.695, 0.939], [0.37, 8.029, 6.37], [5.036, 3.458, 0.456], [2.735, 4.842, 2.285], [10.487, 8.95, 9.018], [4.878, 5.196, 4.67], [0.809, 5.094, 7.103], [9.91, 0.363, 4.706], [3.409, 10.394, 1.698], [2.35, 9.519, 9.758], [2.904, 9.997, 6.618], [1.615, 6.844, 9.042], [5.958, 2.951, 7.895]], "O": [[7.904, 2.612, 10.624], [2.238, 4.501, 5.087], [8.813, 8.196, 1.254], [2.906, 7.556, 1.227], [2.49, 2.328, 0.309], [2.012, 1.636, 5.179], [8.89, 2.89, 7.835], [10.332, 2.695, 5.803], [4.0, 2.651, 3.204], [5.527, 8.932, 8.83], [5.433, 5.964, 1.747], [7.475, 1.584, 5.362], [0.84, 9.391, 1.786], [9.317, 2.81, 3.464], [6.237, 6.159, 7.627], [9.222, 0.205, 1.94], [4.779, 1.085, 9.502], [7.336, 6.463, 3.869], [3.467, 7.415, 7.094], [1.11, 1.698, 2.737], [7.631, 4.403, 5.649], [3.758, 4.689, 7.517], [0.383, 1.312, 10.091], [6.749, 3.728, 2.622], [4.24, 10.445, 4.304], [7.908, 4.741, 9.497], [4.361, 6.657, 9.556], [0.37, 0.425, 7.362], [7.213, 9.856, 3.602], [9.987, 5.417, 4.716], [7.858, 8.171, 8.633], [9.891, 6.553, 10.121], [8.565, 5.216, 1.713], [5.832, 8.441, 6.285], [9.178, 6.217, 7.717], [0.042, 4.001, 9.58], [9.451, 8.37, 3.882], [6.843, 6.631, 10.412], [2.748, 4.396, 9.84], [6.9, 10.566, 10.599], [0.465, 6.779, 1.739], [5.297, 8.095, 3.771], [6.518, 0.359, 7.45], [4.664, 2.319, 5.682], [8.706, 0.512, 8.606], [6.224, 1.139, 2.424]]}}, "run_times": ["melt and quench on the learned potential PET-MAD-S 1.6 (with VASP's single points, to correct its pressure), 6 runs (98 to 103 atoms): 3,254 to 13,029 s each on 4 vCPUs (AMD EPYC, Intel Xeon).", "r²SCAN+rVV10 relaxation in VASP, 6 runs (98 to 103 atoms): 322 to 605 s each on 16 vCPUs (AMD EPYC, Intel Xeon).", "r²SCAN response to a field in VASP, 4 runs (98 to 103 atoms): 940 to 1,638 s each on 16 vCPUs (AMD EPYC).", "r²SCAN+rVV10 force constants in VASP, 4 runs (98 to 103 atoms): 590 to 740 s each on 16 vCPUs (AMD EPYC).", "r²SCAN+rVV10 elastic constants in VASP, 6 runs (98 to 103 atoms): 585 to 1,064 s each on 16 vCPUs (AMD EPYC, Intel Xeon).", "HSE06 levels in VASP, 4 runs (98 to 103 atoms): 189 to 213 s each on 16 vCPUs (AMD EPYC).", "r²SCAN optical spectrum in VASP, 4 runs (98 to 103 atoms): 570 to 863 s each on 16 vCPUs (AMD EPYC)."]}